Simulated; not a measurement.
{"series": "Hf0.5Zr0.5O2 with 2n Bi on cation sites and n anion vacancies, in a cell of 32 formula units, stress-free", "what_changes": "the number n", "about": "These values are gathered from the members' own records, and the series may have further members that aren't given here. A pair of members is compared in the methods that have both. The methods disagree on it if two put it in opposite orders, each by more than any stated margin, and it's otherwise too close to tell if one is within that margin. Signs are counted likewise. A percentage is null where the mean size is within the margin. Agreement between methods doesn't show that they're right.", "quantities": [{"quantity": "the monoclinic (P2₁/c) phase's energy over the polar phase's, in meV per formula unit", "methods_and_checks": ["DFT, from structures that the learned potential PET-MAD proposed. Each semilocal functional has its own relaxations, and any other method is a single point on those of r²SCAN+rVV10. The nearest checks against measurements follow, for r²SCAN+rVV10. The tetragonal phase's energy over the monoclinic's at 0 K, against the heats of that change in hot HfO2 and ZrO2: 28% too high on 2 values (mark 30%); the change is 98% off. This missed our marks. Whether the dopants with which one lab found a high remanent polarisation (Y, La, Sr, Ba, Nd, Sm and Er) favour polar over monoclinic HfO2, at 6.25%, more than those with a low one (Al, Ga, In, Mg, Co and Ni): 42 of 42 pairs go the right way. This met our marks. The order within either group wasn't tested. Which way HfO2's phases move with more Y, Sr, Ba, Mg or Ce, against experiment: 5 of 6 go the right way. This met our marks. The wrong one is Mg's."], "members": [{"member": "n = 0 (Hf16Zr16O64)", "r²SCAN+rVV10": -38.9, "r²SCAN": -55.7, "PBEsol": -56.4, "LDA": -44.2, "HSE06": -65.6}, {"member": "n = 2 (Hf14Zr14Bi4O62)", "r²SCAN": -24.2, "PBEsol": -22.9, "LDA": -8.8, "HSE06": -39.5}, {"member": "n = 3 (Hf13Zr13Bi6O61)", "r²SCAN": 5.2, "PBEsol": 7.6, "LDA": 23.5, "HSE06": -8.6}]}, {"quantity": "the tetragonal (P4₂/nmc) phase's energy over the polar phase's, in meV per formula unit", "methods_and_checks": ["DFT, from structures that the learned potential PET-MAD proposed. Each semilocal functional has its own relaxations, and any other method is a single point on those of r²SCAN+rVV10. The nearest checks against measurements follow, for r²SCAN+rVV10. The tetragonal phase's energy over the monoclinic's at 0 K, against the heats of that change in hot HfO2 and ZrO2: 28% too high on 2 values (mark 30%); the change is 98% off. This missed our marks. Whether the dopants with which one lab found a high remanent polarisation (Y, La, Sr, Ba, Nd, Sm and Er) favour polar over monoclinic HfO2, at 6.25%, more than those with a low one (Al, Ga, In, Mg, Co and Ni): 42 of 42 pairs go the right way. This met our marks. The order within either group wasn't tested. Which way HfO2's phases move with more Y, Sr, Ba, Mg or Ce, against experiment: 5 of 6 go the right way. This met our marks. The wrong one is Mg's."], "members": [{"member": "n = 0 (Hf16Zr16O64)", "r²SCAN+rVV10": 53.9, "r²SCAN": 56.4, "PBEsol": 50.5, "LDA": 39.2, "HSE06": 54.2}, {"member": "n = 2 (Hf14Zr14Bi4O62)", "note": "Its own record lists a doubt. The cell that is listed as tetragonal is so only on average. It has distorted with the cell's own period, and only 57% of the Hf and Zr that could have eight bonds keep them. An undistorted tetragonal phase would lie higher.", "r²SCAN": -6.0, "PBEsol": -12.2, "LDA": -24.6, "HSE06": -5.8}, {"member": "n = 3 (Hf13Zr13Bi6O61)", "note": "Its own record lists a doubt. The cell that is listed as tetragonal is so only on average. It has distorted with the cell's own period, and only 37% of the Hf and Zr that could have eight bonds keep them. An undistorted tetragonal phase would lie higher.", "r²SCAN": -20.0, "PBEsol": -23.7, "LDA": -32.1, "HSE06": -21.1}]}, {"quantity": "the polar phase's gap, in eV", "methods_and_checks": ["DFT, from structures that the learned potential PET-MAD proposed. Each semilocal functional has its own relaxations, and any other method is a single point on those of r²SCAN+rVV10. The gap counts a defect's level. The nearest checks against measurements follow. The HSE06 gap, against a film of Hf0.5Zr0.5O2: 6% too high on 1 value (mark 10%). This met our marks."], "members": [{"member": "n = 0 (Hf16Zr16O64)", "r²SCAN+rVV10": 4.58, "r²SCAN": 4.58, "PBEsol": 4.03, "LDA": 4.05, "HSE06": 5.72}, {"member": "n = 2 (Hf14Zr14Bi4O62)", "r²SCAN+rVV10": 2.9, "r²SCAN": 3.01, "PBEsol": 2.52, "LDA": 2.44, "HSE06": 3.65}, {"member": "n = 3 (Hf13Zr13Bi6O61)", "r²SCAN+rVV10": 3.15, "r²SCAN": 3.22, "PBEsol": 2.79, "LDA": 2.72, "HSE06": 3.9}], "agreement": {"margin": 0.03, "all methods": {"on_each_member's_sign": {"agree": 3, "disagree": 0}, "on_each_pair's_order": {"agree": 3, "disagree": 0}}, "r²SCAN against r²SCAN+rVV10": {"on_each_member's_sign": {"agree": 3, "disagree": 0}, "on_each_pair's_order": {"agree": 3, "disagree": 0}, "mean_difference": 0.06, "mean_absolute_difference_as_percent_of_the_mean_size": 1.7, "mean_absolute_difference_in_changes_between_members_as_percent_of_their_mean_size": 6.5}, "PBEsol against r²SCAN+rVV10": {"on_each_member's_sign": {"agree": 3, "disagree": 0}, "on_each_pair's_order": {"agree": 3, "disagree": 0}, "mean_difference": -0.43, "mean_absolute_difference_in_changes_between_members_as_percent_of_their_mean_size": 11.3}, "LDA against r²SCAN+rVV10": {"on_each_member's_sign": {"agree": 3, "disagree": 0}, "on_each_pair's_order": {"agree": 3, "disagree": 0}, "mean_difference": -0.473, "mean_absolute_difference_as_percent_of_the_mean_size": 13.4, "mean_absolute_difference_in_changes_between_members_as_percent_of_their_mean_size": 6.0}, "HSE06 against r²SCAN+rVV10": {"on_each_member's_sign": {"agree": 3, "disagree": 0}, "on_each_pair's_order": {"agree": 3, "disagree": 0}, "mean_difference": 0.88, "mean_absolute_difference_as_percent_of_the_mean_size": 24.8, "mean_absolute_difference_in_changes_between_members_as_percent_of_their_mean_size": 23.2}}}, {"quantity": "the barrier to uniform reversal by the tetragonal structure, in meV per formula unit", "methods_and_checks": ["DFT, from structures that the learned potential PET-MAD proposed. Each semilocal functional has its own relaxations, and any other method is a single point on those of r²SCAN+rVV10. A barrier is its top over the starting state, so it leaves out the larger climb from any lower structure on the way. Barriers have no measured values. The nearest checks against measurements follow, for r²SCAN+rVV10. The steepest slope of a uniform reversal's energy against its polarisation, on the route where it's least, against the coercive fields along c of (111) HfO2 films with Ce, Y or Zr: 7.7 times as large on 5 values (mark 50%). This missed our marks. Films switch by nuclei and moving walls."], "members": [{"member": "n = 0 (Hf16Zr16O64)", "r²SCAN+rVV10": 62.2, "r²SCAN": 61.1, "PBEsol": 59.2, "LDA": 56.9, "HSE06": 59.4}, {"member": "n = 2 (Hf14Zr14Bi4O62)", "r²SCAN+rVV10": 54.0, "r²SCAN": 55.4, "PBEsol": 48.9, "LDA": 44.1, "HSE06": 53.6}, {"member": "n = 3 (Hf13Zr13Bi6O61)", "note": "No value, as the reversed state relaxed to a structure nearer to the tetragonal phase."}], "agreement": {"margin": 2.0, "all methods": {"on_each_member's_sign": {"agree": 2, "disagree": 0}, "on_each_pair's_order": {"agree": 1, "disagree": 0}}, "r²SCAN against r²SCAN+rVV10": {"on_each_member's_sign": {"agree": 2, "disagree": 0}, "on_each_pair's_order": {"agree": 1, "disagree": 0}, "mean_difference": 0.15, "mean_absolute_difference_as_percent_of_the_mean_size": 2.2, "mean_absolute_difference_in_changes_between_members_as_percent_of_their_mean_size": 30.5}, "PBEsol against r²SCAN+rVV10": {"on_each_member's_sign": {"agree": 2, "disagree": 0}, "on_each_pair's_order": {"agree": 1, "disagree": 0}, "mean_difference": -4.05, "mean_absolute_difference_as_percent_of_the_mean_size": 7.0, "mean_absolute_difference_in_changes_between_members_as_percent_of_their_mean_size": 25.6}, "LDA against r²SCAN+rVV10": {"on_each_member's_sign": {"agree": 2, "disagree": 0}, "on_each_pair's_order": {"agree": 1, "disagree": 0}, "mean_difference": -7.6, "mean_absolute_difference_as_percent_of_the_mean_size": 13.1, "mean_absolute_difference_in_changes_between_members_as_percent_of_their_mean_size": 56.1}, "HSE06 against r²SCAN+rVV10": {"on_each_member's_sign": {"agree": 2, "disagree": 0}, "on_each_pair's_order": {"agree": 1, "disagree": 0}, "mean_difference": -1.6, "mean_absolute_difference_as_percent_of_the_mean_size": 2.8, "mean_absolute_difference_in_changes_between_members_as_percent_of_their_mean_size": 29.3}}}, {"quantity": "the barrier to uniform reversal across the cation planes, in meV per formula unit", "methods_and_checks": ["DFT, from structures that the learned potential PET-MAD proposed. Each semilocal functional has its own relaxations, and any other method is a single point on those of r²SCAN+rVV10. A barrier is its top over the starting state, so it leaves out the larger climb from any lower structure on the way. Barriers have no measured values. The nearest checks against measurements follow, for r²SCAN+rVV10. The steepest slope of a uniform reversal's energy against its polarisation, on the route where it's least, against the coercive fields along c of (111) HfO2 films with Ce, Y or Zr: 7.7 times as large on 5 values (mark 50%). This missed our marks. Films switch by nuclei and moving walls."], "members": [{"member": "n = 0 (Hf16Zr16O64)", "r²SCAN+rVV10": 148.2, "r²SCAN": 161.8, "PBEsol": 152.4, "LDA": 148.3, "HSE06": 181.5}, {"member": "n = 2 (Hf14Zr14Bi4O62)", "r²SCAN+rVV10": 160.3, "r²SCAN": 175.5, "PBEsol": 158.4, "LDA": 151.3, "HSE06": 195.0}, {"member": "n = 3 (Hf13Zr13Bi6O61)", "r²SCAN+rVV10": 121.1, "r²SCAN": 131.9, "PBEsol": 127.6, "LDA": 124.5, "HSE06": 146.6}], "agreement": {"margin": 2.0, "all methods": {"on_each_member's_sign": {"agree": 3, "disagree": 0}, "on_each_pair's_order": {"agree": 3, "disagree": 0}}, "r²SCAN against r²SCAN+rVV10": {"on_each_member's_sign": {"agree": 3, "disagree": 0}, "on_each_pair's_order": {"agree": 3, "disagree": 0}, "mean_difference": 13.2, "mean_absolute_difference_as_percent_of_the_mean_size": 9.2, "mean_absolute_difference_in_changes_between_members_as_percent_of_their_mean_size": 11.2}, "PBEsol against r²SCAN+rVV10": {"on_each_member's_sign": {"agree": 3, "disagree": 0}, "on_each_pair's_order": {"agree": 3, "disagree": 0}, "mean_difference": 2.93, "mean_absolute_difference_as_percent_of_the_mean_size": 2.9, "mean_absolute_difference_in_changes_between_members_as_percent_of_their_mean_size": 21.4}, "LDA against r²SCAN+rVV10": {"on_each_member's_sign": {"agree": 3, "disagree": 0}, "on_each_pair's_order": {"agree": 3, "disagree": 0}, "mean_difference": -1.83, "mean_absolute_difference_as_percent_of_the_mean_size": 2.9, "mean_absolute_difference_in_changes_between_members_as_percent_of_their_mean_size": 31.6}, "HSE06 against r²SCAN+rVV10": {"on_each_member's_sign": {"agree": 3, "disagree": 0}, "on_each_pair's_order": {"agree": 3, "disagree": 0}, "mean_difference": 31.2, "mean_absolute_difference_as_percent_of_the_mean_size": 21.8, "mean_absolute_difference_in_changes_between_members_as_percent_of_their_mean_size": 23.5}}}, {"quantity": "the barrier on the lowest free path found, in meV per formula unit", "methods_and_checks": ["DFT, from structures that the learned potential PET-MAD proposed. Each semilocal functional has its own relaxations, and any other method is a single point on those of r²SCAN+rVV10. A barrier is its top over the starting state, so it leaves out the larger climb from any lower structure on the way. On a free path the rows of atoms needn't reverse in step, so its barrier depends on the cell's size. The main method is r²SCAN+rVV10. The other methods have only the saddle that is highest in the main one. Barriers have no measured values. The nearest checks against measurements follow, for r²SCAN+rVV10. The steepest slope of a uniform reversal's energy against its polarisation, on the route where it's least, against the coercive fields along c of (111) HfO2 films with Ce, Y or Zr: 7.7 times as large on 5 values (mark 50%). This missed our marks. Films switch by nuclei and moving walls."], "members": [{"member": "n = 0 (Hf16Zr16O64)", "r²SCAN+rVV10": 56.8, "r²SCAN": 61.4, "PBEsol": 56.3, "LDA": 55.9}, {"member": "n = 2 (Hf14Zr14Bi4O62)", "r²SCAN+rVV10": 26.1, "r²SCAN": 25.7, "PBEsol": 22.0, "LDA": 20.7, "HSE06": 24.3}, {"member": "n = 3 (Hf13Zr13Bi6O61)", "note": "Not every route had a reversed state to search towards. The free path began as the route with the layers changing roles. Its own record lists a doubt. On the route with the layers changing roles, in r²SCAN+rVV10, r²SCAN and PBEsol, an atom ends on another site than its own, as when it fills a vacancy. That hop is part of the route's energies and of the charge that it moves.", "r²SCAN+rVV10": 47.3, "r²SCAN": 42.7, "PBEsol": 42.3, "LDA": 46.6, "HSE06": 40.5}]}, {"quantity": "the polarisation that reverses by the tetragonal structure, in μC/cm²", "methods_and_checks": ["DFT, from structures that the learned potential PET-MAD proposed. Each semilocal functional has its own relaxations, and any other method is a single point on those of r²SCAN+rVV10. The nearest checks against measurements follow, for r²SCAN+rVV10. The polarisation by the tetragonal route, against spontaneous ones inferred from Y-doped HfO2 films: 12% off on 3 values (mark 20%). This met our marks. That polarisation, against √3 times the remanent one of (111) HfO2 films with Ce, Y or Zr: 2.1 times as large on 5 values (mark 20%); the changes are 46% off; 2 of 2 go the right way. This missed our marks. A remanent value counts only the part of a film that is polar and switches."], "members": [{"member": "n = 0 (Hf16Zr16O64)", "r²SCAN+rVV10": 53.8, "r²SCAN": 52.0, "PBEsol": 54.5, "LDA": 56.7}, {"member": "n = 2 (Hf14Zr14Bi4O62)", "r²SCAN+rVV10": 40.3, "r²SCAN": 38.4, "PBEsol": 41.0, "LDA": 43.0}, {"member": "n = 3 (Hf13Zr13Bi6O61)", "note": "No value, as the reversed state relaxed to a structure nearer to the tetragonal phase."}], "agreement": {"margin": 0.3, "all methods": {"on_each_member's_sign": {"agree": 2, "disagree": 0}, "on_each_pair's_order": {"agree": 1, "disagree": 0}}, "r²SCAN against r²SCAN+rVV10": {"on_each_member's_sign": {"agree": 2, "disagree": 0}, "on_each_pair's_order": {"agree": 1, "disagree": 0}, "mean_difference": -1.85, "mean_absolute_difference_as_percent_of_the_mean_size": 3.9, "mean_absolute_difference_in_changes_between_members_as_percent_of_their_mean_size": 0.7}, "PBEsol against r²SCAN+rVV10": {"on_each_member's_sign": {"agree": 2, "disagree": 0}, "on_each_pair's_order": {"agree": 1, "disagree": 0}, "mean_difference": 0.7, "mean_absolute_difference_as_percent_of_the_mean_size": 1.5, "mean_absolute_difference_in_changes_between_members_as_percent_of_their_mean_size": 0.0}, "LDA against r²SCAN+rVV10": {"on_each_member's_sign": {"agree": 2, "disagree": 0}, "on_each_pair's_order": {"agree": 1, "disagree": 0}, "mean_difference": 2.8, "mean_absolute_difference_as_percent_of_the_mean_size": 6.0, "mean_absolute_difference_in_changes_between_members_as_percent_of_their_mean_size": 1.5}}}, {"quantity": "the polarisation that reverses across the cation planes, in μC/cm²", "methods_and_checks": ["DFT, from structures that the learned potential PET-MAD proposed. Each semilocal functional has its own relaxations, and any other method is a single point on those of r²SCAN+rVV10. The nearest checks against measurements follow, for r²SCAN+rVV10. The polarisation by the tetragonal route, against spontaneous ones inferred from Y-doped HfO2 films: 12% off on 3 values (mark 20%). This met our marks. That polarisation, against √3 times the remanent one of (111) HfO2 films with Ce, Y or Zr: 2.1 times as large on 5 values (mark 20%); the changes are 46% off; 2 of 2 go the right way. This missed our marks. A remanent value counts only the part of a film that is polar and switches."], "members": [{"member": "n = 0 (Hf16Zr16O64)", "r²SCAN+rVV10": 67.3, "r²SCAN": 68.5, "PBEsol": 67.0, "LDA": 66.7}, {"member": "n = 2 (Hf14Zr14Bi4O62)", "r²SCAN+rVV10": 70.6, "r²SCAN": 72.1, "PBEsol": 70.4, "LDA": 70.1}, {"member": "n = 3 (Hf13Zr13Bi6O61)", "r²SCAN+rVV10": 60.8, "r²SCAN": 61.8, "PBEsol": 61.1, "LDA": 61.2}], "agreement": {"margin": 0.3, "all methods": {"on_each_member's_sign": {"agree": 3, "disagree": 0}, "on_each_pair's_order": {"agree": 3, "disagree": 0}}, "r²SCAN against r²SCAN+rVV10": {"on_each_member's_sign": {"agree": 3, "disagree": 0}, "on_each_pair's_order": {"agree": 3, "disagree": 0}, "mean_difference": 1.23, "mean_absolute_difference_as_percent_of_the_mean_size": 1.9, "mean_absolute_difference_in_changes_between_members_as_percent_of_their_mean_size": 5.1}, "PBEsol against r²SCAN+rVV10": {"on_each_member's_sign": {"agree": 3, "disagree": 0}, "on_each_pair's_order": {"agree": 3, "disagree": 0}, "mean_difference": -0.0667, "mean_absolute_difference_as_percent_of_the_mean_size": 0.4, "mean_absolute_difference_in_changes_between_members_as_percent_of_their_mean_size": 6.1}, "LDA against r²SCAN+rVV10": {"on_each_member's_sign": {"agree": 3, "disagree": 0}, "on_each_pair's_order": {"agree": 3, "disagree": 0}, "mean_difference": -0.233, "mean_absolute_difference_as_percent_of_the_mean_size": 0.8, "mean_absolute_difference_in_changes_between_members_as_percent_of_their_mean_size": 10.2}}}]}